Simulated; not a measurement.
{"formula": "Ti5Si3", "space_group": "P6_3/mcm", "property": "core-level shift in X-ray photoemission", "of": {"line": "Si 2p", "reference": "silicon, in space group 227"}, "method": {"name": "r²SCAN without spin–orbit coupling, with a core electron lifted to the Fermi level on one atom in a supercell of 96 atoms, and the valence electrons relaxed (ΔSCF). Our own script subtracts the reference crystal's result", "program": "VASP 6.6.1, with our DFT code and pydefect 0.10.1 for a charged supercell's images", "known_error": "In our tests on 43 lines of metals it missed the measured shifts by 0.3 eV on average, and Pd's and Pt's in intermetallics were about 0.6 too high."}, "notes": ["The reference is counted from its valence band's top, so the shift is higher than it would be from its Fermi level, by up to its gap. The reference's hole is corrected for its periodic images, and that is subtracted with it.", "A positive shift is a higher binding energy than the reference's. The initial-state part is from the level's depth in the ground state, and the screening part is positive where the hole is screened less well than in the reference. Satellites, vibrations and surfaces are left out.", "The level's depth is from the crystal's own cell, and the screening part from two runs of the supercell with the same settings, with the hole and without. There the hole's atom is a species of its own, and the others may have softer PAW files.", "The reference was calculated at its measured structure."], "structure": {"cell": {"a": 7.445, "c": 5.112}, "sites": [["Ti", "4d", "1/3", "2/3", 0], ["Ti", "6g", 0.2506, 0, 0.25], ["Si", "6g", 0.6081, 0, 0.25]], "relaxed_in": "r²SCAN", "starting_structure": "a measured one from the Crystallography Open Database"}, "values": {"binding_energy_from_the_fermi_level_eV": 98.07, "binding_energy_shift_eV": -0.72, "initial_state_part_eV": -0.45, "screening_part_eV": -0.27, "counted_from": "the Fermi level", "reference_counted_from": "the valence band's top"}, "ground_state": {"method": "r²SCAN", "program": "our DFT code", "energy_above_hull_meV_per_atom": 0, "magnetic_order": "none"}, "run_times": {"this_property": ["Our DFT code, r²SCAN DFPT permittivity and Born charges with their ground state (2 atoms, 9×9×9 k-mesh, 9×9×9 k-mesh for the density and further k-points of its own for the field's response): 3 s on 4 vCPUs (AMD EPYC).", "pydefect, image-charge correction: 2 s on 4 vCPUs (AMD EPYC).", "Its runs, timed or not, include those on its reference."]}}